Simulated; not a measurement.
{"formula": "Mg3Ag7Ga2", "space_group": "I4/mmm", "property": "electric field gradients and quadrupole couplings", "method": {"name": "r²SCAN", "program": "dft", "known_error": "In our tests on 74 crystals, 83 quadrupole couplings of various elements lay typically 10% from the measured ones, and within 25% four times in five, though small ones can be far off."}, "notes": ["The gradients are for atoms at rest. Vzz is the tensor's principal value of largest size. A coupling is the size of eQVzz/h, for the isotope's tabulated quadrupole moment Q (Stone, IAEA, INDC(NDS)-0833, 2021). A site's number counts its element's sites in the structure's order."], "caution": "Some of these results are doubtful; see the notes after them.", "values": {"sites": {"Mg1": {"Vzz_1e21_V_per_m2": null}, "Mg2": {"Vzz_1e21_V_per_m2": null}, "Ag1": {"Vzz_1e21_V_per_m2": null}, "Ag2": {"Vzz_1e21_V_per_m2": 2.35, "asymmetry": 0.0}, "Ag3": {"Vzz_1e21_V_per_m2": -1.85, "asymmetry": 0.76}, "Ga": {"Vzz_1e21_V_per_m2": 2.11, "asymmetry": 0.0, "Vzz_axis": "along c", "isotope": "69Ga", "quadrupole_coupling_size_MHz": 8.72, "highest_NQR_line_MHz": 4.36}}}, "structure": {"cell": {"a": 4.209, "c": 23.417}, "sites": [["Mg", "2a", 0, 0, 0], ["Mg", "4e", 0, 0, 0.1677], ["Ag", "2b", 0, 0, 0.5], ["Ag", "4d", 0, 0.5, 0.25], ["Ag", "8g", 0, 0.5, 0.0859], ["Ga", "4e", 0, 0, 0.3317]], "relaxed_in": "r²SCAN", "starting_structure": "a calculated one from the Alexandria database"}, "ground_state": {"method": "r²SCAN", "program": "dft", "energy_above_hull_meV_per_atom": 14, "magnetic_order": "none"}, "notes_on_the_results": {"notes": ["In 10²¹ V/m², Vzz comes out as +0.04 (asymmetry 0.00) at Mg1, −0.12 (asymmetry 0.00) at Mg2 and −0.11 (asymmetry 0.00) at Ag1. That isn't given as a value, since it changes much with the k-points.", "At Ga, a coarser mesh of k-points changes the gradient by 9%.", "By Löwdin's projections, Ga's p orbital along the axis of Vzz holds 1.00 electrons, and the two across it 1.06 each on average. These counts move charge from anions to cations, so they compare only between sites with like neighbours, and to about 0.03 electron. In our tests an imbalance of under 0.2 electron followed the gradient poorly.", "At Ag2 and Ag3, a coarser mesh of k-points may change the gradient by up to a quarter, or by 0.04 × 10²¹ V/m² where it is small.", "The remaining notes are on the crystal's structure and ground state.", "Another structure of this formula, one built by analogy with a form of Mg₃Ag₇Al₂, in space group I4/mmm too but with its atoms arranged differently, lies 8 meV per atom below the crystal."]}, "run_times": {"this_property": ["r²SCAN single point with electric field gradients (12 atoms, 1,125 k-points): 14 s on 16 vCPUs (AMD EPYC).", "r²SCAN single point with electric field gradients (12 atoms, 576 k-points): 25 s on 4 vCPUs (AMD EPYC).", "r²SCAN single point (12 atoms, 512 k-points): 40 s on 4 vCPUs (AMD EPYC).", "Together these used 8.1 vCPU-minutes."]}}